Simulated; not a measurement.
{"formula": "RbIr2F11", "space_group": "Ibam", "property": "relaxed structure and formation energy", "method": {"name": "r²SCAN", "program": "our DFT code", "known_error": "On oxides and halides in our tests, it missed measured formation enthalpies by 0.07 eV per atom and volumes by 1% on average. Its competing phases and elements may have used any of our builds. Put on one zero, their energies agreed within 0.13 meV per atom in nine of ten, but about one magnetic run in fifty ended in another state."}, "notes": ["A learned potential took the relaxation's first steps, and DFT finished it. No distortion of lower symmetry was looked for, except any that an order of spins or orbitals brings, so the crystal may be unstable against one.", "The values with spin–orbit coupling rest on a further run, with no atom moved and the spins started along c. All the others leave it out. In our tests on six compounds, our DFT code and VASP differed by 0.01 eV per atom on average in the coupling's effect on the formation energy.", "The hull is built from a list of measured and predicted phases of these elements, in the same method. Most of those were relaxed by a learned potential and then loosely by DFT, which in a few left the potential's cell as it was.", "In our tests the cohesive energies of 22 transition metals missed by 0.4 eV per atom on average, and a compound carries its elements' errors in proportion.", "A label such as F1 counts that element's sites, in the structure's order.", "The formation energy is relative to bcc Rb, fcc Ir and F₂ molecules.", "Our list of phases has no other structure of this formula, so none was compared.", "Its two gaps alone don't show whether spin–orbit coupling has inverted the bands.", "With spin–orbit coupling a gap in r²SCAN is usually too narrow, unless the bands are inverted, so it needn't be nearer the real one than the gap without.", "The magnetic orders were compared without spin–orbit coupling, which is strong on Ir, and can change which is lowest.", "r²SCAN can choose the wrong magnetic order, or give one to a crystal that really has none."], "caution": "Some of these results are doubtful; see the notes after them.", "values": {"formation_energy_eV_per_atom": -1.899, "energy_above_hull_meV_per_atom": 17, "cohesive_energy_eV_per_atom": 3.66, "band_gap_eV": 0.35, "gap_is_direct": true, "least_direct_gap_eV": 0.35, "density_g_per_cm3": 4.4, "volume_Å3_per_atom": 18.32, "magnetic_order": "antiferromagnetic", "kind_of_order_is_decided_in_this_method": false, "net_moment_μB_per_formula_unit": 0.0, "formation_energy_with_spin_orbit_eV_per_atom": -1.921, "band_gap_with_spin_orbit_eV": 0.18, "dimensions_of_bonding": 3, "is_polar": false, "nearest_neighbours_Å": {"Ir–F": 1.85, "Rb–F": 2.89}, "neighbours": {"Rb": "8 F at 2.89 Å", "Ir": "6 F (1 at 1.85, 4 at 1.88 and 1 at 1.98 Å) [IrF₆ octahedron]", "F1": "2 Ir at 1.98 Å (180° apart)", "F2": "1 Ir at 1.85 Å", "F3": "1 Ir at 1.88 Å and 1 Rb at 2.89 Å", "F4": "1 Ir at 1.88 Å and 1 Rb at 2.89 Å"}, "shortest_distances_of_other_pairs_Å": {"Ir–Ir": 3.96}, "lowest_mixture_of_other_formulas": [{"formula": "RbIrF6", "space_group": "R-3m", "share_of_atoms": 0.571, "formation_energy_eV_per_atom": -2.144, "structure_is_from": "Alexandria"}, {"formula": "IrF6", "space_group": "Pnma", "share_of_atoms": 0.333, "formation_energy_eV_per_atom": -1.634, "structure_is_from": "the Materials Project"}, {"formula": "IrF3", "space_group": "R-3c", "share_of_atoms": 0.095, "formation_energy_eV_per_atom": -1.534, "structure_is_from": "the Materials Project"}], "energy_above_that_mixture_meV_per_atom": 17}, "structure": {"cell": {"a": 9.32, "b": 9.634, "c": 11.426}, "sites": [["Rb", "4a", 0, 0, 0.25], ["Ir", "8j", 0.1369, 0.3428, 0], ["F", "4d", 0.5, 0, 0], ["F", "8j", 0.237, 0.6941, 0], ["F", "16k", 0.0292, 0.2535, 0.1165], ["F", "16k", 0.2459, 0.4309, 0.1165]], "relaxed_in": "r²SCAN", "before_relaxation": {"source": "a calculated one from the Alexandria database", "space_group": "Ibam", "cell": {"a": 9.634, "b": 9.827, "c": 11.365}, "sites": [["Rb", "4a", 0, 0, 0.25], ["Ir", "8j", 0.1397, 0.3485, 0], ["F", "4d", 0.5, 0, 0], ["F", "8j", 0.2308, 0.7052, 0], ["F", "16k", 0.0368, 0.2562, 0.1187], ["F", "16k", 0.244, 0.4398, 0.1186]]}}, "notes_on_the_results": {"notes": ["Through its 6 F, Ir shares a corner with 1 Ir (Ir–F–Ir 180°). That count leaves out Rb.", "The magnetic order is undecided, since the lowest states are too close to rank with confidence.", "The gap depends on the order: in r²SCAN and on the same k-points, another state, with a net moment of 4.0 μB per formula unit, has a gap that is 0.14 eV narrower.", "The band gap is direct, at the zone-boundary point k = (0, 0.5, 0.5). The conduction bands are as low at the zone-boundary point k = (0, 0, 1), to within 0.01 eV. Here k is in the reciprocal axes of the conventional cell.", "Without a U, the gap in r²SCAN of a compound with moments on an open d shell can be several times too narrow.", "By the formula's charges, its Ir has four 5d electrons, and in an octahedron spin–orbit coupling usually leaves such an ion with no moment (J = 0). So the real crystal may well have no moments on Ir, and no order of them. In our tests K₂OsBr₆ and Ba₂YIrO₆ kept their moments even with the coupling, though both are really non-magnetic (Warzanowski et al., doi:10.1103/PhysRevB.108.125120, 2023; and Hammerath et al., arXiv:1707.06027, 2017)."]}, "run_times": {"relaxation_and_ground_state": ["The learned potential PET-MAD, first guess at the structure, which DFT may not use (28 atoms): 19 s on 4 vCPUs (AMD EPYC).", "Our DFT code, r²SCAN single point, 5 runs (28 atoms, 3×3×3 k-mesh): from 21 s (light settings) to 59 s (spin-polarised, light settings) on 4 vCPUs (Intel Xeon), summing to 2.8 min.", "Our DFT code, r²SCAN single point, 12 runs (spin-polarised): from 4 s (28 atoms, 32 k-points, light settings) to 1.7 min (28 atoms, 105 k-points) on 16 vCPUs, summing to 6.8 min.", "Our DFT code, r²SCAN relaxation, 3 runs (28 atoms, 45 k-points, spin-polarised): from 14 s (6 steps) to 2.1 min (11 steps) on 16 vCPUs, summing to 2.8 min.", "Our DFT code, r²SCAN single point with band energies, 3 runs (28 atoms, spin-polarised): from 20 s (3×3×3 k-mesh, bands at 12 k-points) to 65 s (72 k-points, bands at 40 k-points) on 16 vCPUs (Intel Xeon), summing to 2.4 min.", "Our DFT code, r²SCAN+SOC single point with band energies, 2 runs (28 atoms, 3×3×3 k-mesh): 25 s (with a search for the band edges over many further k-points) and 96 s (bands at 12 k-points) on 16 vCPUs.", "Together these used 3.9 vCPU-hours."]}}